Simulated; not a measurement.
{"formula": "Tl4PuO5", "space_group": "I4/m", "property": "magnetic ground state among collinear orders", "method": {"name": "r²SCAN", "program": "dft", "known_error": "On compounds of Ce, Yb and the actinides in our tests, it told rightly whether a magnet has a net moment or is an antiferromagnet in 29 of 41, and gave moments to 30 of 43 that have no magnetic order."}, "notes": ["The moments are spins alone, and a site's is that within a sphere whose radius is about 0.4 of its atom's shortest bond.", "A label such as O2 counts that element's sites, in the structure's order.", "The values with spin–orbit coupling rest on a further run, with no atom moved and the spins started along c. All the others leave it out. A small change in an actinide's spin doesn't show that the coupling matters little.", "A partly filled 5f shell has several states in r²SCAN, and a calculation can end in one that is up to 0.1 eV per atom above the lowest, with another gap and another ranking of the magnetic orders.", "The moments on plutonium are the spins alone, without the orbital moment, which opposes the spin and is usually as large or larger. The real moments on plutonium, and their order, may be quite different, or they may vanish.", "r²SCAN puts the filled 5f levels of plutonium too high and the empty ones too low, so the real gap may be much wider than r²SCAN's, as it was by 1.5 to 2 eV in our tests of three dioxides."], "caution": "Some of these results are doubtful; see the notes after them.", "structure": {"cell": {"a": 9.277, "c": 4.469}, "sites": [["Tl", "8h", 0.2017, 0.4165, 0], ["Pu", "2a", 0, 0, 0], ["O", "2b", 0, 0, 0.5], ["O", "8h", 0.1446, 0.8388, 0]], "relaxed_in": "r²SCAN", "starting_structure": "a calculated one from the Alexandria database"}, "values": {"magnetic_order": "antiferromagnetic", "kind_of_order_is_decided_in_this_method": true, "net_moment_μB_per_formula_unit": 0.0, "site_moments_μB": {"Pu": [2.01, -2.01], "O2": [0.09, -0.09]}, "with_spin_orbit": {"sizes_of_spin_moments_μB": {"Pu": 1.79}}, "without_it_on_the_same_k_points": {"sizes_of_spin_moments_μB": {"Pu": 2.01}}, "list_of_orders_from_another_structure_or_filling": [{"order": "the ground state's order (spins opposed in all of the Pu–Pu pairs at 4.37 Å and half at 6.99 Å)", "energy_meV_per_magnetic_atom": -83}, {"order": "parallel spins", "energy_meV_per_magnetic_atom": 0}, {"order": "spins opposed in none of the Pu–Pu pairs at 4.37 Å and half at 6.99 Å", "energy_meV_per_magnetic_atom": 2.1}, {"order": "spins opposed in none of the Pu–Pu pairs at 4.37 Å and all at 6.99 Å", "energy_meV_per_magnetic_atom": 2.8}]}, "ground_state": {"method": "r²SCAN", "program": "dft", "energy_above_hull_meV_per_atom": 34}, "notes_on_the_results": {"notes": ["By their coarse meshes of k-points, the list's energies can be several meV off.", "Spins are opposed in all of the Pu–Pu pairs at 4.47 Å. The spins form alternating (101) layers, 4.0 Å apart. The pairs that O bridges at over 140° are Pu–O–Pu at 4.47 Å (180°), all opposed.", "This is the lowest state found from nine collinear starts. The list's distances and energies, per Pu, are from rougher runs with fewer k-points, on the structure to which parallel spins first relaxed. With the two compared states relaxed and with the full k-points, this state lies 6.4 meV per Pu below parallel spins. The list leaves out the state without moments, which lies at +415. In the list, the states at 0, +2.1 and +2.8 are metals.", "Parallel spins gain 100 meV per Pu on leaving the crystal's symmetry, under which the electrons share a degenerate level's orbitals equally. That comes from filling some of those orbitals rather than others, together with the distortion, and mostly from the filling if the atoms hardly move. The comparison of the orders allows for it.", "Spin–orbit coupling, which the search of orders leaves out, splits an f shell's levels by itself, so the real crystal may gain nothing by distorting.", "In its magnetic order, a distortion strains the crystal by up to 0.4% and shifts atoms by up to 0.01 Å, which is averaged out in the structure that is given.", "The list is from before parallel spins gained 100 meV per Pu, so its differences hold much of that gain, and aren't couplings of the spins."]}}